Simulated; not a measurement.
{"formula": "Rb7Au5O2", "space_group": "Immm", "property": "surface energy and band edges", "of": {"face": "(1 0 0)", "termination": "Rb7Au5O2, with Rb7Au5O2 at 2.84 Å beneath it as cut"}, "method": {"name": "r²SCAN on a slab, with HSE06 for the band edges that are marked so", "program": "dft", "known_error": "In our tests on ten faces, ionisation energies were on average 0.4 eV off in HSE06 and 0.8 in r²SCAN, and up to 1.1 and 1.7 too low (MgO), and seven faces' affinities 0.3 and 0.4 eV off on average, and up to 0.9 and 1.2; the surface energy is untested."}, "notes": ["The band edges are the crystal's own, and leave out the face's states in the gap.", "The cut breaks 12.9 Rb–Au (3.54 to 3.86 Å) and 2.6 Rb–O (2.84 Å) bonds per nm², besides 2.6 Rb–Au (3.46 Å) contacts, for the two new faces together.", "The slab is bare and stoichiometric. A learned potential (PET-OMat) chose its cut and starting positions, from which r²SCAN relaxed it, with its middle held. A reconstruction may have been missed.", "The remaining notes are on the crystal's structure and ground state.", "In an intermetallic compound, boride, carbide or silicide of a transition metal, the gap in r²SCAN can be too wide as well as too narrow.", "With spin–orbit coupling a gap in r²SCAN is usually too narrow, so it needn't be nearer the real one than the gap without."], "structure": {"cell": {"a": 5.681, "b": 9.345, "c": 16.535}, "sites": [["Rb", "2a", 0, 0, 0], ["Rb", "4h", 0, 0.2108, 0.5], ["Rb", "8l", 0, 0.278, 0.1669], ["Au", "2d", 0.5, 0, 0.5], ["Au", "4i", 0, 0, 0.3079], ["Au", "4j", 0.5, 0, 0.1523], ["O", "4g", 0, 0.2849, 0]], "relaxed_in": "r²SCAN", "starting_structure": "a measured one from the Crystallography Open Database", "slab": {"atoms": 84, "thickness_A": 17.0, "surface_cell": {"a": 9.34, "b": 16.53, "gamma": 90.0}}}, "values": {"surface_energy_J_per_m2": 0.19, "ionisation_energy_eV": 3.11, "electron_affinity_eV": 2.28, "ionisation_energy_hse06_eV": 3.8, "electron_affinity_hse06_eV": 2.2, "gap_at_face_eV": 0.66, "filled_surface_states_above_valence_top_eV": 0.17, "tensile_surface_stress_averaged_over_directions_N_per_m": 0.2, "outer_atoms_move_out_from_slab_middle_A": {"Rb": {"least": -0.13, "greatest": 0.07}, "Au": {"least": -0.68, "greatest": 0.04}, "O": 0.0}}, "ground_state": {"method": "r²SCAN", "program": "dft", "energy_above_hull_meV_per_atom": 4, "magnetic_order": "none"}, "notes_on_the_results": {"notes": ["The values leave out spin–orbit coupling, which takes the crystal's gap from 0.83 to 0.71 eV, and can move both band edges."]}, "run_times": {"this_property": ["The learned potential PET-OMat, first guess at the structure, which DFT may not use (14 atoms): 9 s on 4 vCPUs (AMD EPYC).", "The learned potential PET-OMat, screening and relaxations of candidate slabs, 3 runs (at most 128 atoms): from 42 s (1 face) to 6.5 min (16 faces) on 16 vCPUs, summing to 8.7 min.", "r²SCAN relaxation in a fixed cell, 8 runs (cell with vacuum): from 27 s (28 atoms, 9 k-points, 6 steps) to 3.4 min (84 atoms, 6 k-points, 7 steps) on 16 vCPUs, summing to 9.5 min.", "r²SCAN single point, 8 runs: from 41 s (14 atoms, 63 k-points) to 2.1 min (56 atoms, 2 k-points, cell with vacuum) on 4 vCPUs (Intel Xeon), summing to 8.8 min.", "r²SCAN single point, 8 runs (cell with vacuum): from 19 s (42 atoms, 15 k-points) to 57 s (56 atoms, 6 k-points) on 16 vCPUs, summing to 4.6 min.", "r²SCAN single point with band energies, 4 runs (cell with vacuum): from 54 s (42 atoms, 15 k-points, bands at 18 k-points) to 2.8 min (84 atoms, 6 k-points, bands at 12 k-points) on 16 vCPUs (Intel Xeon), summing to 5.9 min.", "r²SCAN single point with band energies (14 atoms, 45 k-points, bands at 1 k-point): 25 s on 4 vCPUs (Intel Xeon).", "HSE06 single point with band energies (14 atoms, 45 k-points, bands at 5 k-points): 42 s on 16 vCPUs (Intel Xeon).", "HSE06 single point, 4 runs (cell with vacuum): from 49 s (28 atoms, 6 k-points) to 2.2 min (56 atoms, 2 k-points) on 16 vCPUs (Intel Xeon), summing to 5.3 min.", "Together these used 9.9 vCPU-hours.", "These runs were for 4 cuts of its faces together."]}}